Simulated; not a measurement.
{"formula": "Ni5IrPt6", "space_group": "Immm", "property": "magnetic ground state among collinear orders", "method": {"name": "r²SCAN", "program": "dft", "known_error": "On metals of V to Ni other than oxides and halides in our tests, it told rightly whether a magnet has a net moment or is an antiferromagnet in 82 of 96, made strong magnets' net moments 14% too large on average, and gave moments to 13 of 22 that have no magnetic order. Its competing phases and elements may have used any of our builds. Put on one zero, their energies agreed within 0.13 meV per atom in nine of ten, but about one magnetic run in fifty ended in another state."}, "notes": ["The moments are spins alone, and a site's is that within a sphere whose radius is about 0.4 of its atom's shortest bond.", "A label such as Ni1 counts that element's sites, in the structure's order.", "The values with spin–orbit coupling rest on a further run, with no atom moved and the spins started along c. All the others leave it out.", "Moments that are too large can reverse the polarisation's sign, as they do in iron.", "In our tests r²SCAN made most magnetic metals' net moments too large, a few by over half. A weak moment can be several times too large, and even a large one may not be real."], "caution": "Some of these results are doubtful; see the notes after them.", "structure": {"cell": {"a": 3.827, "b": 7.32, "c": 11.497}, "sites": [["Ni", "2a", 0, 0, 0], ["Ni", "4i", 0, 0, 0.3386], ["Ni", "4j", 0.5, 0, 0.1703], ["Ir", "2d", 0.5, 0, 0.5], ["Pt", "4h", 0, 0.2614, 0.5], ["Pt", "8l", 0, 0.2433, 0.1681]], "relaxed_in": "r²SCAN", "starting_structure": "a calculated one from the Alexandria database"}, "values": {"magnetic_order": "ferromagnetic", "kind_of_order_is_decided_in_this_method": true, "net_moment_μB_per_formula_unit": 7.16, "magnetisation_T": 0.52, "site_moments_μB": {"Ni1": 0.88, "Ni2": 0.91, "Ni3": 1.02, "Ir": 0.65, "Pt1": 0.34, "Pt2": 0.37}, "spin_polarisation_at_fermi_level_percent": -39, "with_spin_orbit": {"sizes_of_spin_moments_μB": {"Ni": {"from": 0.84, "to": 0.98}, "Ir": 0.57, "Pt": 0.34}, "net_spin_moment_μB_per_formula_unit": 6.73}, "without_it_on_the_same_k_points": {"sizes_of_spin_moments_μB": {"Ni": {"from": 0.85, "to": 1.02}, "Ir": 0.64, "Pt": 0.35}, "net_spin_moment_μB_per_formula_unit": 7.02}, "list_of_orders": [{"order": "parallel spins", "energy_meV_per_magnetic_atom": 0}, {"order": "spins opposed in all of the Ni1–Pt2 pairs at 2.63 Å, none of the Ir–Ni2 pairs at 2.67 Å, none of the Ni2–Ni3 pairs at 2.72 Å and none at 3.67 Å (0.3 μB on Pt)", "energy_meV_per_magnetic_atom": 22}, {"order": "spins opposed in none of the Ni1–Pt2 pairs at 2.63 Å, none of the Ni2–Ni3 pairs at 2.72 Å and half at 3.67 Å (no moment on Ir and 0.3 μB on only half of the Pt)", "energy_meV_per_magnetic_atom": 35}]}, "ground_state": {"method": "r²SCAN", "program": "dft", "energy_above_hull_meV_per_atom": 35}, "notes_on_the_results": {"notes": ["By their coarse meshes of k-points, the list's energies can be several meV off.", "The polarisation is averaged over about 0.1 eV, and is negative since it favours the minority spin.", "This is the lowest state found from 43 collinear starts. The list's distances and energies, per Ni or Ir atom, are from rougher runs with fewer k-points, on the structure relaxed from parallel spins. With the two compared states relaxed and with the full k-points, the best other state lies 21 meV per Ni or Ir atom higher. The list leaves out further states, from +45 up."]}}